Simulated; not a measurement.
{"formula": "Hg4TeS3", "space_group": "Pmn2_1", "property": "effective masses", "method": {"name": "HSE06 with spin–orbit coupling and without phonons, as the bare bands' conductivity masses, averaged over each edge's carriers at 300 K", "program": "dft"}, "caution": "Some of these results are doubtful; see the notes after them.", "structure": {"cell": {"a": 8.534, "b": 7.395, "c": 7.014}, "sites": [["Hg", "2a", 0, 0.1493, 0], ["Hg", "2a", 0, 0.8071, 0.4663], ["Hg", "4b", 0.2368, 0.656, 0.9555], ["Te", "2a", 0, 0.1641, 0.5985], ["S", "2a", 0, 0.8191, 0.0993], ["S", "4b", 0.2459, 0.3345, 0.0929]], "relaxed_in": "r²SCAN+rVV10", "starting_structure": "a calculated one from the Alexandria database"}, "values": {"electron_mass_mₑ": 0.042, "electron_mass_in_the_lightest_direction_mₑ": 0.041, "electron_mass_in_the_heaviest_direction_mₑ": 0.044, "electron_density_of_states_mass_mₑ": 0.035, "effective_density_of_conduction_states_at_300_K_per_cm3": 1.6e+17, "hole_mass_mₑ": 0.78, "hole_mass_in_the_lightest_direction_mₑ": 0.45, "hole_mass_in_the_heaviest_direction_mₑ": 1.4, "hole_density_of_states_mass_mₑ": 0.62, "effective_density_of_valence_states_at_300_K_per_cm3": 1.2e+19}, "ground_state": {"method": "r²SCAN+rVV10", "program": "dft", "energy_above_hull_meV_per_atom": 46, "magnetic_order": "none"}, "notes_on_the_results": {"notes": ["Electrons at 300 K, from the DFT code's levels in HSE06, with spin–orbit coupling. The sums are on a k-mesh of 123,552 points, calculated only where there are carriers. HSE06's levels were found at 69 distinct points, and give a gap of 0.23 eV. The electrons lie in one valley at Γ.", "Over all their valleys, the conductivity mass is 0.041 mₑ along a, 0.043 along c and 0.044 along b, with a harmonic mean of 0.042. The density-of-states mass is 0.035 mₑ, and so the complexity factor is 0.8, which is that mass over the conductivity mass's harmonic mean in all three directions, both unrounded, to the power 3/2. Among the calculated states within 0.1 eV of the edge, the next band lies at least 1.53 eV higher at the same wavevector.", "By our limits, HSE06 was made self-consistent on a thinned k-mesh here. In our tests such a mesh left light masses up to 18% off where the direct gap was under 0.8 eV.", "The least direct gap is only 0.23 eV. Light masses often go nearly as that gap, and then share HSE06's error in it. Their mean at 300 K can be well above the mass at the edge itself.", "Holes at 300 K, from the DFT code's levels in HSE06, with spin–orbit coupling. The sums are on a k-mesh of 9,600 points, calculated only where there are carriers. HSE06's levels were found at 287 distinct points, and give a gap of 0.23 eV. The holes lie in one valley at Γ.", "Over all their valleys, the conductivity mass is 0.45 mₑ along a, 1.12 along b and 1.35 along c, with a harmonic mean of 0.78. The density-of-states mass is 0.62 mₑ, and so the complexity factor is 0.7, which is that mass over the conductivity mass's harmonic mean in all three directions, both unrounded, to the power 3/2. Among the calculated states within 0.1 eV of the edge, the next band lies at least 0.02 eV lower at the same wavevector. At the centre of the edge's valley, the two are 0.08 eV apart.", "These values aren't quite converged: between two k-meshes the masses differ by up to 6%, and the complexity factors by up to 8%.", "The remaining notes are on the crystal's structure and ground state.", "The ground state's bands, in r²SCAN+rVV10, touch or overlap only slightly, and that functional can close a real gap."], "on_the_method": {"known_error": "We have no test on so narrow a gap, and in our tests on 15 crystals without moments and with gaps over 1 eV, HSE06's electron masses were typically 10% from the measured ones, while holes' are less sure."}}, "run_times": {"this_property": ["HSE06 single point with band energies, 4 runs (16 atoms, 36 k-points): from 67 s (bands at 1 k-point) to 1.7 min (bands at 4 k-points) on 16 vCPUs (AMD EPYC), summing to 5.9 min.", "r²SCAN single point with band energies, 2 runs (16 atoms, 3×3×3 k-mesh, bands at 37 k-points): 16 to 25 s each on 16 vCPUs (AMD EPYC).", "HSE06+SOC single point with band energies, 54 runs (16 atoms, 12 k-points): from 2.2 min (bands at 1 k-point) to 12 min (bands at 8 k-points) on 32 vCPUs (AMD EPYC), summing to 5.7 h.", "Together these used 183 vCPU-hours."]}}